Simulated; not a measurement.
{"material": "Bi on H-terminated diamond(111)", "family": "contacts to diamond", "design": {"semiconductor": "diamond", "face": "(111)", "contact": "Bi", "termination": "H"}, "name": "Bi on H-terminated diamond(111)", "semiconductor": "diamond", "semiconductor_face": "(111)", "contact": "Bi", "contact_structure": "arsenic type", "contact_space_group": "R-3m", "spin": "none, so any magnetic order is left out", "terminating_element": "H", "segregated_element": null, "method": "Periodic cells of alternating semiconductor and contact, each with two interfaces and its own orientation of the contact, which takes the strain. The learned potential PET-MAD chose each cell's endings and arrangement. Our DFT code then relaxed all but the semiconductor's middle in r²SCAN (PAW, 480 eV). A barrier joins r²SCAN's Fermi level to the bulk's HSE06 band edges through the electrostatic potential in that middle, with spin–orbit coupling in the valence edge. It and the interface energy are means of the cell's two interfaces. The interface energy is against the bulk semiconductor and the strained contact, whose strain energy is the learned potential's, at the chemical potentials given, which are in the middle of any range that is left free, and against the pure element for any added atoms. That with no reservoir has each cell at the potentials that favour it least, of those that the two crystals allow. A relaxation has settled once its forces are under 0.12 eV/Å and the next step promises under 0.03 eV, or once they are under 0.35 eV/Å and two steps have gained under 0.03 eV.", "check_against_measurements": {"summary": "This method failed its comparison with measurements on such contacts. Against published hole barriers of 38 contacts on bare or terminated diamond, it was 0.62 eV off (root mean square), and 0.31 eV too high on average. The difference between two contacts or terminations was 0.66 eV off, which ties with the 0.67 eV of predicting none. Compounds and interface energies are unchecked. That comparison came before terminated faces were made to keep their order, and a rerun of most of those cases was no better. The calculated gap is 5.30 eV, against a measured 5.47 (as quoted by Baumann and Nemanich, Journal of Applied Physics 83, 2072, 1998). So these values are this method's, and aren't known to be a real contact's.", "properties": {}}, "notes": ["the interface energy includes the added atoms' binding, against their own gas or crystal, so it can be negative", "every interface is clean and at 0 K; the search lets the outer 3 to 4 Å of each crystal mix, which for a reactive metal can take up most or all of the contact, as that may be only 11 Å thick", "the search is short and can miss the lowest arrangement, and the barriers have no image lowering or band bending", "the k-mesh is shifted to leave out the zone's centre, so states at a band's very edge aren't sampled; a negative barrier means that the Fermi level lies in the band, and its size is rough", "VASP supplied the band edges' small steps from the k-mesh to the true extrema, and the spin–orbit shift", "each face has one terminating atom for each of its outer atoms, and the search favoured arrangements that keep that layer on it under the contact"], "caution": "Some of these results are doubtful; see the notes after them.", "electron_barrier_eV": 4.79, "hole_barrier_eV": 0.51, "hse06_band_gap_eV": 5.3, "interface_energy_J_per_m2": -0.62, "interface_energy_with_no_reservoir_J_per_m2": -0.62, "values_are": "means over the cells", "cells_without_a_result": 0, "barrier_standard_error_eV": 0.08, "barrier_standard_error_is": "from the 0.14 eV by which such a contact's cells usually scatter", "chemical_potentials_against_the_elements_eV": {"C": 0.0, "Bi": 0.0}, "cells": [{"contact_face": "(01-12)", "contact_strains_percent": [2.9, -3.8], "area_angstrom2": 22.0, "formula": "C88H8Bi10", "electron_barrier_eV": 4.79, "hole_barrier_eV": 0.51, "interface_energy_J_per_m2": -0.77, "k_mesh": [6, 6, 1], "largest_force_eV_per_angstrom": 0.132, "relaxation_settled": true, "thickest_mixed_layer_angstrom": 0.0, "contact_atoms": 10, "contact_atoms_over_3.6_angstrom_from_the_semiconductors": 10, "structure_from_the_learned_potential": {"lattice_angstrom": [[0.0, 4.361, 0.0], [-5.035, 0.0, 0.0], [-2.061, 0.198, 42.561]], "species": ["Bi", "Bi", "H", "H", "H", "H", "C", "C", "C", "C", "C", "C", "C", "C", "C", "C", "C", "C", "C", "C", "C", "C", "C", "C", "C", "C", "C", "C", "C", "C", "C", "C", "C", "C", "C", "C", "C", "C", "C", "C", "C", "C", "C", "C", "C", "C", "C", "C", "C", "C", "C", "C", "C", "C", "C", "C", "C", "C", "C", "C", "C", "C", "C", "C", "C", "C", "C", "C", "C", "C", "C", "C", "C", "C", "C", "C", "C", "C", "C", "C", "C", "C", "C", "C", "C", "C", "C", "C", "C", "C", "C", "C", "C", "C", "H", "H", "H", "H", "Bi", "Bi", "Bi", "Bi", "Bi", "Bi", "Bi", "Bi"], "cartesian_positions_angstrom": [[-2.887, 1.2, -14.914], [-0.817, 3.38, -14.89], [-3.774, 2.177, -11.607], [-1.244, 2.176, -11.606], [-2.506, -0.005, -11.612], [0.018, -0.003, -11.615], [-3.77, 2.18, -10.506], [-1.252, 2.177, -10.506], [-2.511, -0.006, -10.511], [0.009, -0.001, -10.514], [-3.768, 0.724, -10.025], [-2.51, 2.903, -10.018], [-1.252, 0.722, -10.024], [0.006, 2.907, -10.023], [-2.514, 2.904, -8.478], [-3.774, 0.724, -8.481], [0.002, 2.908, -8.479], [-1.255, 0.72, -8.482], [-1.257, 3.63, -7.966], [-2.513, 1.45, -7.965], [0.002, 1.452, -7.966], [-3.772, 3.631, -7.965], [0.004, 1.453, -6.422], [-1.254, 3.629, -6.426], [-2.514, 1.452, -6.422], [-3.773, 3.635, -6.422], [-2.511, 4.358, -5.91], [0.002, -0.002, -5.91], [-3.772, 2.18, -5.908], [-1.254, 2.178, -5.908], [-2.514, 4.359, -4.371], [0.0, -0.001, -4.371], [-3.774, 2.18, -4.369], [-1.258, 2.176, -4.368], [-3.775, 0.725, -3.857], [0.002, 2.906, -3.856], [-1.257, 0.723, -3.852], [-2.516, 2.905, -3.854], [-3.777, 0.727, -2.313], [0.0, 2.907, -2.313], [-1.259, 0.727, -2.313], [-2.518, 2.907, -2.313], [-2.518, 1.454, -1.799], [-3.777, 3.634, -1.799], [0.0, 1.454, -1.799], [-1.259, 3.634, -1.799], [-2.518, 1.454, -0.257], [-3.777, 3.634, -0.257], [0.0, 1.454, -0.257], [-1.259, 3.634, -0.257], [-1.259, 2.18, 0.257], [-2.518, 4.361, 0.257], [-3.777, 2.18, 0.257], [0.0, 4.361, 0.257], [-1.259, 2.18, 1.799], [-2.518, 4.361, 1.799], [-3.777, 2.18, 1.799], [0.0, 4.361, 1.799], [0.0, 2.907, 2.313], [-1.259, 0.727, 2.313], [-2.518, 2.907, 2.313], [-3.777, 0.727, 2.313], [0.0, 2.908, 3.854], [-1.259, 0.728, 3.854], [-2.518, 2.905, 3.855], [-3.777, 0.729, 3.854], [-5.036, 1.454, 4.364], [-1.258, 3.635, 4.365], [-2.518, 1.452, 4.363], [-3.776, 3.636, 4.363], [-1.259, 3.637, 5.903], [-2.52, 1.454, 5.9], [-0.002, 1.456, 5.902], [-3.779, 3.633, 5.901], [-3.778, 2.18, 6.412], [-1.262, 2.183, 6.412], [-2.52, 0.0, 6.411], [0.0, 4.363, 6.413], [-3.778, 2.178, 7.953], [-1.261, 2.183, 7.954], [-2.519, 4.36, 7.954], [-0.001, 4.362, 7.955], [-2.522, 2.905, 8.467], [0.0, 2.908, 8.464], [-3.777, 0.726, 8.467], [-1.259, 0.728, 8.466], [0.002, 2.912, 10.007], [-3.778, 0.73, 10.007], [-1.258, 0.728, 10.009], [-2.518, 2.906, 10.01], [-0.0, 1.457, 10.487], [-3.775, 3.64, 10.493], [-2.517, 1.452, 10.493], [-1.259, 3.636, 10.493], [-0.004, 1.454, 11.586], [-3.775, 3.637, 11.595], [-1.241, 3.642, 11.595], [-2.517, 1.458, 11.596], [-4.874, 1.424, 14.771], [-2.803, 3.603, 14.834], [-0.278, 1.414, 17.909], [-2.407, 3.595, 17.944], [-2.861, 3.592, 21.257], [-4.917, 1.412, 21.205], [-5.361, 1.397, 24.534], [-2.454, 3.576, 24.543]]}, "structure_relaxed_in_r2scan": {"lattice_angstrom": [[0.0, 4.361, 0.0], [-5.035, 0.0, 0.0], [-2.049, 0.211, 42.486]], "species": ["Bi", "Bi", "H", "H", "H", "H", "C", "C", "C", "C", "C", "C", "C", "C", "C", "C", "C", "C", "C", "C", "C", "C", "C", "C", "C", "C", "C", "C", "C", "C", "C", "C", "C", "C", "C", "C", "C", "C", "C", "C", "C", "C", "C", "C", "C", "C", "C", "C", "C", "C", "C", "C", "C", "C", "C", "C", "C", "C", "C", "C", "C", "C", "C", "C", "C", "C", "C", "C", "C", "C", "C", "C", "C", "C", "C", "C", "C", "C", "C", "C", "C", "C", "C", "C", "C", "C", "C", "C", "C", "C", "C", "C", "C", "C", "H", "H", "H", "H", "Bi", "Bi", "Bi", "Bi", "Bi", "Bi", "Bi", "Bi"], "cartesian_positions_angstrom": [[-2.88, 1.193, -14.88], [-0.821, 3.374, -14.856], [-3.775, 2.178, -11.618], [-1.26, 2.18, -11.619], [-2.517, -0.0, -11.619], [0.001, 0.001, -11.618], [-3.776, 2.18, -10.514], [-1.258, 2.179, -10.515], [-2.517, -0.0, -10.516], [0.001, -0.0, -10.514], [-3.776, 0.726, -10.03], [-2.517, 2.907, -10.03], [-1.258, 0.726, -10.03], [-0.0, 2.907, -10.028], [-2.519, 2.905, -8.48], [-3.778, 0.728, -8.48], [0.001, 2.908, -8.48], [-1.258, 0.726, -8.481], [-1.26, 3.632, -7.967], [-2.517, 1.451, -7.967], [-0.001, 1.454, -7.966], [-3.776, 3.636, -7.966], [0.0, 1.454, -6.424], [-1.259, 3.633, -6.424], [-2.519, 1.452, -6.425], [-3.778, 3.634, -6.424], [-2.518, 4.36, -5.912], [-0.0, 0.001, -5.91], [-3.776, 2.181, -5.91], [-1.26, 2.178, -5.911], [-2.518, 4.361, -4.37], [0.002, -0.0, -4.368], [-3.776, 2.178, -4.367], [-1.258, 2.181, -4.369], [-3.776, 0.725, -3.853], [0.0, 2.907, -3.854], [-1.259, 0.727, -3.857], [-2.517, 2.908, -3.855], [-3.777, 0.727, -2.313], [0.0, 2.907, -2.313], [-1.259, 0.727, -2.313], [-2.518, 2.907, -2.313], [-2.518, 1.454, -1.799], [-3.777, 3.634, -1.799], [0.0, 1.454, -1.799], [-1.259, 3.634, -1.799], [-2.518, 1.454, -0.257], [-3.777, 3.634, -0.257], [0.0, 1.454, -0.257], [-1.259, 3.634, -0.257], [-1.259, 2.18, 0.257], [-2.518, 4.361, 0.257], [-3.777, 2.18, 0.257], [0.0, 4.361, 0.257], [-1.259, 2.18, 1.799], [-2.518, 4.361, 1.799], [-3.777, 2.18, 1.799], [0.0, 4.361, 1.799], [0.0, 2.907, 2.313], [-1.259, 0.727, 2.313], [-2.518, 2.907, 2.313], [-3.777, 0.727, 2.313], [-0.001, 2.908, 3.855], [-1.259, 0.727, 3.855], [-2.517, 2.907, 3.855], [-3.778, 0.727, 3.855], [-5.036, 1.454, 4.369], [-1.259, 3.635, 4.369], [-2.519, 1.453, 4.367], [-3.776, 3.634, 4.368], [-1.26, 3.633, 5.911], [-2.518, 1.453, 5.91], [-0.001, 1.454, 5.911], [-3.777, 3.634, 5.91], [-3.777, 2.18, 6.422], [-1.26, 2.179, 6.424], [-2.518, -0.001, 6.423], [-0.001, 4.36, 6.423], [-3.778, 2.18, 7.964], [-1.259, 2.18, 7.966], [-2.519, 4.36, 7.965], [-0.001, 4.361, 7.966], [-2.519, 2.906, 8.478], [-0.001, 2.907, 8.479], [-3.777, 0.727, 8.479], [-1.261, 0.726, 8.478], [0.0, 2.908, 10.028], [-3.777, 0.725, 10.028], [-1.26, 0.726, 10.028], [-2.518, 2.908, 10.028], [-0.001, 1.453, 10.511], [-3.777, 3.633, 10.516], [-2.518, 1.454, 10.514], [-1.259, 3.633, 10.514], [0.0, 1.451, 11.615], [-3.777, 3.634, 11.619], [-1.259, 3.633, 11.618], [-2.52, 1.455, 11.618], [-4.89, 1.411, 14.846], [-2.831, 3.592, 14.879], [-0.284, 1.413, 17.92], [-2.411, 3.593, 17.948], [-2.851, 3.589, 21.259], [-4.904, 1.409, 21.225], [-5.346, 1.406, 24.537], [-2.438, 3.586, 24.559]]}}, {"contact_face": "(0001)", "contact_strains_percent": [-3.8, -3.8], "area_angstrom2": 32.9, "formula": "C132H12Bi16", "electron_barrier_eV": 4.77, "hole_barrier_eV": 0.53, "interface_energy_J_per_m2": -0.54, "k_mesh": [6, 4, 1], "largest_force_eV_per_angstrom": 0.102, "relaxation_settled": true, "thickest_mixed_layer_angstrom": 0.0, "contact_atoms": 16, "contact_atoms_over_3.6_angstrom_from_the_semiconductors": 16, "structure_from_the_learned_potential": {"lattice_angstrom": [[0.0, 4.361, 0.0], [-7.553, 0.0, 0.0], [3.498, -1.138, 46.109]], "species": ["Bi", "Bi", "Bi", "Bi", "H", "H", "H", "H", "H", "H", "C", "C", "C", "C", "C", "C", "C", "C", "C", "C", "C", "C", "C", "C", "C", "C", "C", "C", "C", "C", "C", "C", "C", "C", "C", "C", "C", "C", "C", "C", "C", "C", "C", "C", "C", "C", "C", "C", "C", "C", "C", "C", "C", "C", "C", "C", "C", "C", "C", "C", "C", "C", "C", "C", "C", "C", "C", "C", "C", "C", "C", "C", "C", "C", "C", "C", "C", "C", "C", "C", "C", "C", "C", "C", "C", "C", "C", "C", "C", "C", "C", "C", "C", "C", "C", "C", "C", "C", "C", "C", "C", "C", "C", "C", "C", "C", "C", "C", "C", "C", "C", "C", "C", "C", "C", "C", "C", "C", "C", "C", "C", "C", "C", "C", "C", "C", "C", "C", "C", "C", "C", "C", "C", "C", "C", "C", "C", "C", "C", "C", "C", "C", "H", "H", "H", "H", "H", "H", "Bi", "Bi", "Bi", "Bi", "Bi", "Bi", "Bi", "Bi", "Bi", "Bi", "Bi", "Bi"], "cartesian_positions_angstrom": [[-4.678, 0.274, -18.252], [-0.8, 2.419, -16.78], [-4.156, 0.242, -15.236], [-6.137, 2.421, -14.635], [-3.782, 2.183, -11.608], [-2.523, 0.005, -11.608], [-7.547, 0.004, -11.606], [-1.256, 2.184, -11.607], [-5.036, 0.004, -11.605], [-6.296, 2.185, -11.599], [-3.779, 2.183, -10.506], [-2.519, 0.004, -10.506], [-5.037, 0.003, -10.504], [-7.551, 0.004, -10.505], [-1.258, 2.184, -10.507], [-6.294, 2.183, -10.5], [-2.518, 2.91, -10.023], [-3.778, 0.73, -10.02], [-1.258, 0.729, -10.022], [-6.293, 0.73, -10.016], [-7.552, 2.911, -10.018], [-5.036, 2.911, -10.019], [-3.777, 0.73, -8.475], [-2.518, 2.912, -8.476], [-7.552, 2.911, -8.474], [-5.035, 2.909, -8.474], [-6.294, 0.73, -8.473], [-1.259, 0.729, -8.476], [-1.258, 3.636, -7.96], [-6.292, 3.637, -7.961], [-5.035, 1.457, -7.959], [-7.553, 1.457, -7.961], [-3.778, 3.637, -7.961], [-2.517, 1.457, -7.962], [-1.259, 3.636, -6.419], [-7.554, 1.455, -6.42], [-6.295, 3.635, -6.42], [-2.518, 1.454, -6.42], [-3.777, 3.635, -6.42], [-5.036, 1.455, -6.418], [-2.518, 0.001, -5.905], [-3.777, 2.181, -5.906], [-7.553, 0.002, -5.907], [-5.036, 0.001, -5.908], [-1.259, 2.182, -5.907], [-6.295, 2.182, -5.907], [-3.777, 2.181, -4.365], [-2.518, 0.001, -4.365], [-1.26, 2.181, -4.366], [-0.001, 0.0, -4.366], [-5.036, 0.0, -4.367], [-6.295, 2.181, -4.366], [-3.777, 0.727, -3.852], [-5.036, 2.908, -3.852], [-1.259, 0.728, -3.852], [-2.518, 2.908, -3.852], [-6.294, 0.727, -3.853], [-7.554, 2.908, -3.852], [-3.777, 0.727, -2.313], [-5.036, 2.907, -2.313], [-1.259, 0.727, -2.313], [-2.518, 2.907, -2.313], [-6.294, 0.727, -2.313], [-7.553, 2.907, -2.313], [-2.518, 1.454, -1.799], [-3.777, 3.634, -1.799], [0.0, 1.454, -1.799], [-1.259, 3.634, -1.799], [-5.036, 1.454, -1.799], [-6.294, 3.634, -1.799], [-2.518, 1.454, -0.257], [-3.777, 3.634, -0.257], [0.0, 1.454, -0.257], [-1.259, 3.634, -0.257], [-5.036, 1.454, -0.257], [-6.294, 3.634, -0.257], [-1.259, 2.18, 0.257], [-2.518, 4.361, 0.257], [-6.294, 2.18, 0.257], [0.0, 4.361, 0.257], [-3.777, 2.18, 0.257], [-5.036, 4.361, 0.257], [-1.259, 2.18, 1.799], [-2.518, 4.361, 1.799], [-6.294, 2.18, 1.799], [0.0, 4.361, 1.799], [-3.777, 2.18, 1.799], [-5.036, 4.361, 1.799], [0.0, 2.907, 2.313], [-1.259, 0.727, 2.313], [-5.036, 2.907, 2.313], [-6.294, 0.727, 2.313], [-2.518, 2.907, 2.313], [-3.777, 0.727, 2.313], [0.001, 2.91, 3.852], [-1.257, 0.729, 3.852], [-5.035, 2.908, 3.852], [-6.293, 0.729, 3.852], [-2.516, 2.909, 3.852], [-3.774, 0.729, 3.852], [0.002, 1.456, 4.365], [-5.033, 1.455, 4.365], [-6.293, 3.636, 4.364], [-3.775, 3.635, 4.363], [-2.516, 1.455, 4.364], [-1.258, 3.636, 4.364], [0.0, 1.455, 5.905], [-5.035, 1.454, 5.905], [-3.776, 3.634, 5.903], [-6.294, 3.634, 5.904], [-2.517, 1.454, 5.904], [-1.258, 3.634, 5.904], [-7.553, 0.0, 6.417], [-5.034, -0.0, 6.416], [-2.517, 0.0, 6.415], [-6.294, 2.181, 6.417], [-1.258, 2.181, 6.417], [-3.776, 2.181, 6.416], [-5.033, 0.003, 7.957], [-7.552, 0.004, 7.957], [-6.293, 2.184, 7.958], [-2.516, 0.003, 7.956], [-1.258, 2.184, 7.958], [-3.775, 2.184, 7.957], [-1.257, 0.73, 8.469], [-6.292, 0.729, 8.469], [-7.552, 2.911, 8.47], [-3.774, 0.73, 8.468], [-2.516, 2.91, 8.47], [-5.034, 2.911, 8.471], [-1.258, 0.73, 10.014], [-6.293, 0.729, 10.012], [-7.551, 2.91, 10.015], [-2.516, 2.909, 10.015], [-3.774, 0.728, 10.012], [-5.033, 2.909, 10.014], [-6.291, 3.636, 10.498], [-7.552, 1.455, 10.499], [-2.517, 1.455, 10.498], [-1.258, 3.637, 10.499], [-5.033, 1.454, 10.494], [-3.775, 3.636, 10.5], [-6.287, 3.636, 11.599], [-7.549, 1.456, 11.601], [-2.52, 1.454, 11.599], [-1.254, 3.635, 11.6], [-5.031, 1.455, 11.592], [-3.774, 3.636, 11.601], [-6.846, 3.529, 15.293], [-4.873, 1.351, 14.652], [-2.617, 1.352, 16.762], [-6.271, 3.508, 18.291], [-7.609, 1.327, 19.946], [-3.224, 3.532, 18.784], [-5.101, 1.33, 21.731], [-1.391, 3.507, 22.516], [-6.096, 3.507, 23.611], [-2.375, 1.325, 24.417], [-4.211, 3.46, 27.318], [-7.401, 1.32, 26.179]]}, "structure_relaxed_in_r2scan": {"lattice_angstrom": [[0.0, 4.361, 0.0], [-7.553, 0.0, 0.0], [3.393, -1.134, 46.176]], "species": ["Bi", "Bi", "Bi", "Bi", "H", "H", "H", "H", "H", "H", "C", "C", "C", "C", "C", "C", "C", "C", "C", "C", "C", "C", "C", "C", "C", "C", "C", "C", "C", "C", "C", "C", "C", "C", "C", "C", "C", "C", "C", "C", "C", "C", "C", "C", "C", "C", "C", "C", "C", "C", "C", "C", "C", "C", "C", "C", "C", "C", "C", "C", "C", "C", "C", "C", "C", "C", "C", "C", "C", "C", "C", "C", "C", "C", "C", "C", "C", "C", "C", "C", "C", "C", "C", "C", "C", "C", "C", "C", "C", "C", "C", "C", "C", "C", "C", "C", "C", "C", "C", "C", "C", "C", "C", "C", "C", "C", "C", "C", "C", "C", "C", "C", "C", "C", "C", "C", "C", "C", "C", "C", "C", "C", "C", "C", "C", "C", "C", "C", "C", "C", "C", "C", "C", "C", "C", "C", "C", "C", "C", "C", "C", "C", "H", "H", "H", "H", "H", "H", "Bi", "Bi", "Bi", "Bi", "Bi", "Bi", "Bi", "Bi", "Bi", "Bi", "Bi", "Bi"], "cartesian_positions_angstrom": [[-4.676, 0.275, -18.283], [-0.79, 2.424, -16.796], [-4.206, 0.237, -15.256], [-6.187, 2.418, -14.618], [-3.78, 2.182, -11.615], [-2.52, 0.002, -11.617], [-7.551, 0.001, -11.615], [-1.258, 2.181, -11.615], [-5.037, 0.002, -11.613], [-6.297, 2.181, -11.609], [-3.778, 2.182, -10.511], [-2.518, 0.001, -10.514], [-5.036, 0.001, -10.509], [-7.553, 0.0, -10.512], [-1.259, 2.182, -10.512], [-6.294, 2.18, -10.507], [-2.518, 2.909, -10.026], [-3.777, 0.728, -10.025], [-1.259, 0.727, -10.026], [-6.295, 0.727, -10.022], [-7.553, 2.908, -10.023], [-5.036, 2.908, -10.023], [-3.777, 0.729, -8.477], [-2.517, 2.91, -8.477], [-7.552, 2.91, -8.476], [-5.035, 2.909, -8.476], [-6.294, 0.729, -8.475], [-1.258, 0.729, -8.478], [-1.258, 3.637, -7.964], [-6.293, 3.636, -7.963], [-5.036, 1.456, -7.963], [-7.553, 1.456, -7.964], [-3.776, 3.636, -7.964], [-2.517, 1.456, -7.965], [-1.258, 3.636, -6.422], [-7.553, 1.455, -6.422], [-6.294, 3.636, -6.422], [-2.517, 1.456, -6.423], [-3.776, 3.636, -6.422], [-5.035, 1.455, -6.421], [-2.517, 0.002, -5.908], [-3.776, 2.182, -5.909], [-7.552, 0.002, -5.908], [-5.035, 0.002, -5.909], [-1.258, 2.182, -5.908], [-6.294, 2.182, -5.909], [-3.776, 2.18, -4.367], [-2.518, -0.0, -4.367], [-1.259, 2.181, -4.367], [-0.0, 0.001, -4.367], [-5.035, 0.0, -4.368], [-6.294, 2.181, -4.368], [-3.777, 0.727, -3.854], [-5.035, 2.907, -3.854], [-1.26, 0.727, -3.854], [-2.518, 2.907, -3.854], [-6.294, 0.727, -3.854], [-7.553, 2.908, -3.854], [-3.777, 0.727, -2.313], [-5.036, 2.907, -2.313], [-1.259, 0.727, -2.313], [-2.518, 2.907, -2.313], [-6.294, 0.727, -2.313], [-7.553, 2.907, -2.313], [-2.518, 1.454, -1.799], [-3.777, 3.634, -1.799], [0.0, 1.454, -1.799], [-1.259, 3.634, -1.799], [-5.036, 1.454, -1.799], [-6.294, 3.634, -1.799], [-2.518, 1.454, -0.257], [-3.777, 3.634, -0.257], [0.0, 1.454, -0.257], [-1.259, 3.634, -0.257], [-5.036, 1.454, -0.257], [-6.294, 3.634, -0.257], [-1.259, 2.18, 0.257], [-2.518, 4.361, 0.257], [-6.294, 2.18, 0.257], [0.0, 4.361, 0.257], [-3.777, 2.18, 0.257], [-5.036, 4.361, 0.257], [-1.259, 2.18, 1.799], [-2.518, 4.361, 1.799], [-6.294, 2.18, 1.799], [0.0, 4.361, 1.799], [-3.777, 2.18, 1.799], [-5.036, 4.361, 1.799], [0.0, 2.907, 2.313], [-1.259, 0.727, 2.313], [-5.036, 2.907, 2.313], [-6.294, 0.727, 2.313], [-2.518, 2.907, 2.313], [-3.777, 0.727, 2.313], [0.0, 2.907, 3.854], [-1.258, 0.726, 3.853], [-5.036, 2.907, 3.854], [-6.294, 0.726, 3.853], [-2.518, 2.907, 3.854], [-3.776, 0.726, 3.853], [0.001, 1.453, 4.366], [-5.035, 1.453, 4.366], [-6.294, 3.633, 4.368], [-3.777, 3.634, 4.367], [-2.517, 1.453, 4.366], [-1.258, 3.633, 4.368], [0.0, 1.454, 5.906], [-5.036, 1.454, 5.907], [-3.776, 3.635, 5.908], [-6.294, 3.635, 5.908], [-2.518, 1.454, 5.906], [-1.258, 3.634, 5.909], [-7.553, 0.001, 6.422], [-5.035, 0.001, 6.422], [-2.517, 0.001, 6.421], [-6.294, 2.181, 6.422], [-1.258, 2.18, 6.421], [-3.776, 2.181, 6.421], [-5.035, 0.001, 7.963], [-7.553, 0.001, 7.964], [-6.295, 2.181, 7.963], [-2.517, 0.0, 7.963], [-1.26, 2.18, 7.963], [-3.777, 2.182, 7.962], [-1.258, 0.727, 8.478], [-6.294, 0.728, 8.476], [-7.554, 2.908, 8.476], [-3.776, 0.728, 8.476], [-2.518, 2.908, 8.476], [-5.036, 2.908, 8.475], [-1.259, 0.727, 10.026], [-6.295, 0.727, 10.024], [-7.554, 2.908, 10.024], [-2.518, 2.908, 10.024], [-3.776, 0.727, 10.024], [-5.035, 2.908, 10.022], [-6.294, 3.634, 10.51], [-7.553, 1.455, 10.512], [-2.518, 1.455, 10.512], [-1.259, 3.634, 10.513], [-5.036, 1.454, 10.506], [-3.776, 3.634, 10.511], [-6.291, 3.635, 11.614], [-7.551, 1.453, 11.616], [-2.519, 1.454, 11.614], [-1.256, 3.634, 11.616], [-5.036, 1.454, 11.608], [-3.777, 3.635, 11.614], [-6.779, 3.533, 15.283], [-4.802, 1.353, 14.622], [-2.583, 1.347, 16.737], [-6.231, 3.509, 18.287], [-7.62, 1.326, 19.966], [-3.188, 3.527, 18.767], [-5.086, 1.328, 21.688], [-1.408, 3.508, 22.533], [-6.077, 3.506, 23.614], [-2.409, 1.326, 24.453], [-4.309, 3.47, 27.358], [-7.454, 1.327, 26.205]]}}, {"contact_face": "(11-20)", "contact_strains_percent": [5.4, -3.8], "area_angstrom2": 32.9, "formula": "C120H12Bi10", "electron_barrier_eV": 4.8, "hole_barrier_eV": 0.49, "interface_energy_J_per_m2": -0.54, "k_mesh": [6, 4, 1], "largest_force_eV_per_angstrom": 0.162, "relaxation_settled": true, "thickest_mixed_layer_angstrom": 0.0, "contact_atoms": 10, "contact_atoms_over_3.6_angstrom_from_the_semiconductors": 10, "structure_from_the_learned_potential": {"lattice_angstrom": [[-2.518, -4.361, 0.0], [5.035, -4.361, 0.0], [-1.583, -0.009, 35.693]], "species": ["Bi", "Bi", "Bi", "H", "H", "H", "H", "H", "H", "C", "C", "C", "C", "C", "C", "C", "C", "C", "C", "C", "C", "C", "C", "C", "C", "C", "C", "C", "C", "C", "C", "C", "C", "C", "C", "C", "C", "C", "C", "C", "C", "C", "C", "C", "C", "C", "C", "C", "C", "C", "C", "C", "C", "C", "C", "C", "C", "C", "C", "C", "C", "C", "C", "C", "C", "C", "C", "C", "C", "C", "C", "C", "C", "C", "C", "C", "C", "C", "C", "C", "C", "C", "C", "C", "C", "C", "C", "C", "C", "C", "C", "C", "C", "C", "C", "C", "C", "C", "C", "C", "C", "C", "C", "C", "C", "C", "C", "C", "C", "C", "C", "C", "C", "C", "C", "C", "C", "C", "C", "C", "C", "C", "C", "C", "C", "C", "C", "C", "C", "H", "H", "H", "H", "H", "H", "Bi", "Bi", "Bi", "Bi", "Bi", "Bi", "Bi"], "cartesian_positions_angstrom": [[0.019, -4.34, -16.058], [4.008, -6.148, -14.692], [1.065, -6.897, -14.694], [1.265, -6.535, -11.597], [1.26, -2.181, -11.607], [0.002, -4.357, -11.612], [3.777, -6.544, -11.605], [2.519, -4.363, -11.607], [-2.512, -4.354, -11.6], [1.262, -6.536, -10.497], [1.259, -2.18, -10.506], [0.001, -4.359, -10.51], [-1.258, -2.182, -10.504], [2.518, -4.36, -10.506], [-2.514, -4.357, -10.499], [2.523, -5.812, -10.018], [-0.001, -5.812, -10.019], [-1.254, -3.632, -10.019], [3.776, -3.632, -10.02], [-0.001, -1.453, -10.02], [1.26, -3.634, -10.02], [-1.26, -3.635, -8.473], [2.518, -5.816, -8.473], [0.002, -1.453, -8.474], [0.001, -5.816, -8.473], [3.778, -3.631, -8.474], [1.258, -3.634, -8.473], [1.26, -5.088, -7.962], [-0.002, -2.908, -7.963], [3.777, -5.086, -7.964], [2.519, -7.268, -7.956], [2.517, -2.909, -7.959], [-1.257, -5.088, -7.959], [1.261, -5.089, -6.423], [2.52, -7.267, -6.417], [0.001, -2.907, -6.423], [2.518, -2.905, -6.418], [3.776, -5.085, -6.424], [-1.256, -5.086, -6.42], [1.26, -6.541, -5.906], [-1.256, -2.177, -5.908], [2.518, -4.359, -5.906], [1.258, -2.18, -5.906], [2.519, -8.722, -5.908], [0.004, -4.36, -5.906], [1.261, -6.544, -4.364], [-1.26, -2.179, -4.364], [2.515, -4.361, -4.364], [1.26, -2.178, -4.363], [-2.516, -4.362, -4.367], [-0.001, -4.363, -4.365], [-0.0, -1.452, -3.851], [3.778, -3.638, -3.852], [0.003, -5.815, -3.851], [-1.259, -3.634, -3.852], [2.517, -5.814, -3.849], [1.256, -3.634, -3.852], [0.0, -1.454, -2.313], [3.777, -3.634, -2.313], [0.0, -5.814, -2.313], [-1.259, -3.634, -2.313], [2.518, -5.814, -2.313], [1.259, -3.634, -2.313], [-1.259, -5.088, -1.799], [2.518, -7.268, -1.799], [1.259, -5.088, -1.799], [0.0, -2.907, -1.799], [3.777, -5.088, -1.799], [2.518, -2.907, -1.799], [-1.259, -5.088, -0.257], [2.518, -7.268, -0.257], [1.259, -5.088, -0.257], [0.0, -2.907, -0.257], [3.777, -5.088, -0.257], [2.518, -2.907, -0.257], [0.0, -4.361, 0.257], [-1.259, -2.18, 0.257], [2.518, -4.361, 0.257], [1.259, -2.18, 0.257], [0.0, 0.0, 0.257], [1.259, -6.541, 0.257], [0.0, -4.361, 1.799], [-1.259, -2.18, 1.799], [2.518, -4.361, 1.799], [1.259, -2.18, 1.799], [0.0, 0.0, 1.799], [1.259, -6.541, 1.799], [1.259, -3.634, 2.313], [0.0, -1.454, 2.313], [3.777, -3.634, 2.313], [0.0, -5.814, 2.313], [-1.259, -3.634, 2.313], [2.518, -5.814, 2.313], [1.259, -3.633, 3.85], [0.001, -1.453, 3.851], [3.776, -3.634, 3.851], [-0.001, -5.814, 3.85], [-1.259, -3.634, 3.852], [2.518, -5.814, 3.851], [0.001, -2.908, 4.363], [2.517, -7.268, 4.362], [3.777, -5.087, 4.364], [1.258, -5.087, 4.362], [2.517, -2.907, 4.362], [-1.258, -5.087, 4.365], [-0.001, -2.906, 5.907], [2.517, -7.269, 5.905], [3.776, -5.087, 5.906], [1.259, -5.088, 5.907], [2.516, -2.907, 5.904], [-1.258, -5.089, 5.907], [-1.261, -2.18, 6.419], [1.258, -6.544, 6.419], [1.26, -2.181, 6.42], [-0.001, -4.36, 6.42], [2.519, -4.359, 6.419], [2.518, -8.723, 6.419], [1.258, -6.54, 7.963], [1.259, -2.178, 7.964], [3.777, -6.541, 7.963], [-2.518, -4.362, 7.964], [-0.001, -4.359, 7.963], [2.518, -4.359, 7.963], [-0.0, -1.454, 8.451], [1.259, -3.633, 8.448], [0.0, -5.812, 8.451], [3.777, -3.633, 8.45], [-1.26, -3.635, 8.447], [2.517, -5.813, 8.447], [-0.003, -1.454, 9.552], [-0.001, -5.816, 9.55], [1.265, -3.628, 9.548], [3.779, -3.627, 9.55], [-1.259, -3.639, 9.547], [2.519, -5.813, 9.547], [1.051, -1.734, 12.817], [3.144, -6.85, 12.834], [2.114, -4.283, 14.187], [2.296, -7.577, 15.734], [-0.533, -5.378, 15.698], [1.09, -3.263, 18.11], [3.295, -5.428, 18.1]]}, "structure_relaxed_in_r2scan": {"lattice_angstrom": [[-2.518, -4.361, 0.0], [5.035, -4.361, 0.0], [-1.597, -0.011, 35.734]], "species": ["Bi", "Bi", "Bi", "H", "H", "H", "H", "H", "H", "C", "C", "C", "C", "C", "C", "C", "C", "C", "C", "C", "C", "C", "C", "C", "C", "C", "C", "C", "C", "C", "C", "C", "C", "C", "C", "C", "C", "C", "C", "C", "C", "C", "C", "C", "C", "C", "C", "C", "C", "C", "C", "C", "C", "C", "C", "C", "C", "C", "C", "C", "C", "C", "C", "C", "C", "C", "C", "C", "C", "C", "C", "C", "C", "C", "C", "C", "C", "C", "C", "C", "C", "C", "C", "C", "C", "C", "C", "C", "C", "C", "C", "C", "C", "C", "C", "C", "C", "C", "C", "C", "C", "C", "C", "C", "C", "C", "C", "C", "C", "C", "C", "C", "C", "C", "C", "C", "C", "C", "C", "C", "C", "C", "C", "C", "C", "C", "C", "C", "C", "H", "H", "H", "H", "H", "H", "Bi", "Bi", "Bi", "Bi", "Bi", "Bi", "Bi"], "cartesian_positions_angstrom": [[0.022, -4.326, -16.067], [4.027, -6.128, -14.699], [1.051, -6.884, -14.688], [1.258, -6.542, -11.619], [1.261, -2.178, -11.62], [0.005, -4.362, -11.623], [3.783, -6.538, -11.614], [2.522, -4.36, -11.621], [-2.519, -4.362, -11.618], [1.258, -6.543, -10.515], [1.261, -2.18, -10.517], [0.002, -4.361, -10.519], [-1.257, -2.179, -10.51], [2.52, -4.36, -10.517], [-2.518, -4.362, -10.514], [2.515, -5.815, -10.027], [0.001, -5.814, -10.028], [-1.258, -3.636, -10.027], [3.778, -3.635, -10.028], [0.003, -1.453, -10.027], [1.26, -3.633, -10.03], [-1.257, -3.635, -8.478], [2.518, -5.814, -8.479], [0.001, -1.454, -8.477], [0.001, -5.815, -8.478], [3.775, -3.634, -8.479], [1.262, -3.634, -8.48], [1.26, -5.087, -7.964], [0.002, -2.908, -7.966], [3.776, -5.088, -7.964], [2.518, -7.269, -7.966], [2.518, -2.906, -7.962], [-1.258, -5.088, -7.965], [1.261, -5.086, -6.421], [2.52, -7.268, -6.424], [0.003, -2.907, -6.425], [2.519, -2.905, -6.42], [3.779, -5.087, -6.422], [-1.258, -5.085, -6.423], [1.262, -6.541, -5.91], [-1.256, -2.181, -5.909], [2.52, -4.359, -5.907], [1.259, -2.178, -5.909], [2.519, -8.72, -5.908], [0.001, -4.359, -5.908], [1.259, -6.54, -4.367], [-1.259, -2.181, -4.366], [2.519, -4.362, -4.365], [1.26, -2.182, -4.366], [-2.518, -4.361, -4.367], [0.001, -4.36, -4.366], [0.0, -1.454, -3.853], [3.776, -3.633, -3.853], [-0.001, -5.813, -3.853], [-1.259, -3.635, -3.853], [2.518, -5.814, -3.853], [1.26, -3.635, -3.853], [0.0, -1.454, -2.313], [3.777, -3.634, -2.313], [0.0, -5.814, -2.313], [-1.259, -3.634, -2.313], [2.518, -5.814, -2.313], [1.259, -3.634, -2.313], [-1.259, -5.088, -1.799], [2.518, -7.268, -1.799], [1.259, -5.088, -1.799], [0.0, -2.907, -1.799], [3.777, -5.088, -1.799], [2.518, -2.907, -1.799], [-1.259, -5.088, -0.257], [2.518, -7.268, -0.257], [1.259, -5.088, -0.257], [0.0, -2.907, -0.257], [3.777, -5.088, -0.257], [2.518, -2.907, -0.257], [0.0, -4.361, 0.257], [-1.259, -2.18, 0.257], [2.518, -4.361, 0.257], [1.259, -2.18, 0.257], [0.0, 0.0, 0.257], [1.259, -6.541, 0.257], [0.0, -4.361, 1.799], [-1.259, -2.18, 1.799], [2.518, -4.361, 1.799], [1.259, -2.18, 1.799], [0.0, 0.0, 1.799], [1.259, -6.541, 1.799], [1.259, -3.634, 2.313], [0.0, -1.454, 2.313], [3.777, -3.634, 2.313], [0.0, -5.814, 2.313], [-1.259, -3.634, 2.313], [2.518, -5.814, 2.313], [1.26, -3.634, 3.852], [0.0, -1.454, 3.853], [3.777, -3.634, 3.855], [-0.001, -5.815, 3.854], [-1.26, -3.634, 3.853], [2.519, -5.814, 3.851], [0.0, -2.908, 4.366], [2.519, -7.266, 4.368], [3.777, -5.088, 4.368], [1.26, -5.088, 4.366], [2.517, -2.907, 4.366], [-1.26, -5.087, 4.367], [0.001, -2.909, 5.911], [2.517, -7.267, 5.912], [3.776, -5.086, 5.911], [1.259, -5.088, 5.911], [2.518, -2.907, 5.91], [-1.258, -5.088, 5.91], [-1.258, -2.179, 6.424], [1.258, -6.541, 6.424], [1.259, -2.18, 6.422], [-0.0, -4.362, 6.424], [2.517, -4.359, 6.425], [2.519, -8.722, 6.422], [1.259, -6.54, 7.972], [1.259, -2.18, 7.971], [3.777, -6.539, 7.973], [-2.518, -4.358, 7.97], [-0.0, -4.36, 7.972], [2.519, -4.359, 7.972], [0.0, -1.45, 8.457], [1.259, -3.634, 8.457], [0.0, -5.813, 8.458], [3.777, -3.632, 8.461], [-1.259, -3.633, 8.456], [2.517, -5.812, 8.459], [-0.003, -1.452, 9.561], [-0.002, -5.813, 9.562], [1.263, -3.632, 9.56], [3.781, -3.627, 9.564], [-1.254, -3.638, 9.56], [2.52, -5.811, 9.563], [1.1, -1.76, 12.725], [3.162, -6.875, 12.732], [2.14, -4.314, 14.106], [2.274, -7.577, 15.576], [-0.503, -5.414, 15.561], [1.067, -3.238, 18.207], [3.327, -5.435, 18.195]]}}], "notes_on_the_results": {"notes": ["at hole barriers under 0.59 eV the Fermi level is inside r²SCAN's own valence band, whose holes may hold the barrier up"]}, "run_times": ["structure search with the learned potential PET-MAD, 3 runs (106 to 160 atoms): 766 to 1,212 s each on 16 vCPUs (AMD EPYC).", "r²SCAN relaxation in our DFT code, 3 runs (106 to 160 atoms): 91 to 155 s each on 16 vCPUs (AMD EPYC).", "r²SCAN single point in our DFT code, 3 runs (106 to 160 atoms): 139 to 306 s each on 16 vCPUs (AMD EPYC)."]}